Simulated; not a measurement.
{"formula": "AcPaHfS6", "space_group": "P-31c", "property": "electric field gradients and quadrupole couplings", "method": {"name": "r²SCAN+rVV10", "program": "dft", "known_error": "In our tests on 74 crystals, 83 quadrupole couplings of various elements lay typically 10% from the measured ones, and within 25% four times in five, though small ones can be far off."}, "notes": ["The gradients are for atoms at rest. Vzz is the tensor's principal value of largest size. A coupling is the size of eQVzz/h, for the isotope's tabulated quadrupole moment Q (Stone, IAEA, INDC(NDS)-0833, 2021). The gradients are calculated with harder PAW data than usual, which can change the gradients at elements other than Pa by about a tenth.", "Spin–orbit coupling is left out, which can move the gradients at and beside Pa and Hf. In our tests it moved some heavy elements' by next to nothing, and Bi's in Bi₂Se₃ by over half.", "The remaining notes are on the crystal's structure and ground state.", "Few compounds of Pa have been made, so a missing competing phase is likelier than usual.", "The gap in r²SCAN+rVV10 is typically 20 to 30% too narrow, by our tests.", "With spin–orbit coupling a gap in r²SCAN+rVV10 is usually too narrow, so it needn't be nearer the real one than the gap without."], "structure": {"cell": {"a": 6.703, "c": 12.56}, "sites": [["Ac", "2b", 0, 0, 0], ["Pa", "2c", "1/3", "2/3", 0.25], ["Hf", "2d", "2/3", "1/3", 0.25], ["S", "12i", 0.0109, 0.3765, 0.6323]], "relaxed_in": "r²SCAN+rVV10", "starting_structure": "a calculated one from the Alexandria database"}, "values": {"sites": {"Ac": {"Vzz_1e21_V_per_m2": 0.99, "asymmetry": 0.0}, "Pa": {"Vzz_1e21_V_per_m2": 0.91, "asymmetry": 0.0, "Vzz_axis": "along c"}, "Hf": {"Vzz_1e21_V_per_m2": -4.61, "asymmetry": 0.0, "isotope": "177Hf", "quadrupole_coupling_size_MHz": 376, "highest_NQR_line_MHz": 80.5}, "S": {"Vzz_1e21_V_per_m2": 1.75, "asymmetry": 0.42, "isotope": "33S", "quadrupole_coupling_size_MHz": 2.93, "highest_NQR_line_MHz": 1.51}}}, "ground_state": {"method": "r²SCAN+rVV10", "program": "dft", "energy_above_hull_meV_per_atom": 59, "magnetic_order": "none"}, "run_times": {"this_property": ["r²SCAN+rVV10 single point with electric field gradients (18 atoms, 108 k-points, 800 eV cutoff): 23 s on 16 vCPUs (AMD EPYC)."]}}